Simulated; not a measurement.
{"formula": "CmTaO4", "space_group": "C2/c", "property": "relaxed structure and formation energy", "method": {"name": "r²SCAN", "program": "dft", "known_error": "On compounds of Pa to Cm in our tests, with or without rVV10, it missed over 50 measured formation enthalpies by 0.07 to 0.08 eV per atom and 147 volumes by 2.2% on average."}, "notes": ["DFT took every step of the relaxation. No distortion of lower symmetry was looked for, except any that an order of spins or orbitals brings, so the crystal may be unstable against one.", "The values with spin–orbit coupling rest on a further run, with no atom moved and the spins started along c. All the others leave it out. With Pa to Cm we haven't tested the coupling's effect on the formation energy against measurement, and it can differ much between functionals and between programs.", "The hull is built from a list of measured and predicted phases of these elements, in the same method. Most of those were relaxed by a learned potential and then loosely by DFT, which in a few left the potential's cell as it was.", "In our tests the cohesive energies of 22 transition metals missed by 0.4 eV per atom on average, and a compound carries its elements' errors in proportion.", "In our tests the cohesive energies of Th to Cm missed by up to 1 eV per atom.", "The density takes Cm's mass number as 247.", "A label such as O1 counts that element's sites, in the structure's order.", "Nearly all the compounds of Cm from which the hull is built are copies of like elements' compounds, so a missing competing phase is likelier than usual.", "Curium has no stable isotope, so this crystal is radioactive.", "In a wide-gap oxide of Ti, V, Nb, Ta, Mo or W, the gap in r²SCAN is typically 0 to 15% below the measured edge of absorption, by our tests.", "With spin–orbit coupling a gap in r²SCAN is usually too narrow, so it needn't be nearer the real one than the gap without.", "r²SCAN can choose the wrong magnetic order, or give one to a crystal that really has none."], "values": {"formation_energy_eV_per_atom": -3.416, "energy_above_hull_meV_per_atom": 0, "cohesive_energy_eV_per_atom": 7.27, "band_gap_eV": 3.87, "gap_is_direct": false, "least_direct_gap_eV": 3.95, "density_g_per_cm3": 10.39, "volume_Å3_per_atom": 13.11, "magnetic_order": "antiferromagnetic", "kind_of_order_is_decided_in_this_method": true, "net_moment_μB_per_formula_unit": 0.0, "formation_energy_with_spin_orbit_eV_per_atom": -3.4, "band_gap_with_spin_orbit_eV": 3.32, "dimensions_of_bonding": 3, "is_polar": false, "nearest_neighbours_Å": {"Ta–O": 1.86, "Cm–O": 2.38}, "neighbours": {"Cm": "8 O at 2.38 to 2.53 Å", "Ta": "6 O (2 at 1.86, 2 at 1.94 and 2 at 2.37 Å)", "O1": "1 Ta at 1.86 Å and 2 Cm at 2.38 and 2.44 Å", "O2": "2 Ta at 1.94 and 2.37 Å and 2 Cm at 2.43 and 2.53 Å"}, "shortest_distances_of_other_pairs_Å": {"Ta–Ta": 3.4, "Cm–Ta": 3.59, "Cm–Cm": 3.82}, "lowest_mixture_of_other_formulas": [{"formula": "CmTa3O9", "space_group": "P2_1/m", "share_of_atoms": 0.542, "formation_energy_eV_per_atom": -3.259, "structure_is_by_analogy": true}, {"formula": "Cm3TaO7", "space_group": "C222_1", "share_of_atoms": 0.458, "formation_energy_eV_per_atom": -3.484, "structure_is_by_analogy": true}], "energy_above_that_mixture_meV_per_atom": -55}, "structure": {"cell": {"a": 7.139, "b": 11.247, "c": 5.12, "beta": 130.07}, "sites": [["Cm", "4e", 0, 0.132, 0.25], ["Ta", "4e", 0, 0.5996, 0.25], ["O", "8f", 0.1513, 0.2934, 0.6604], ["O", "8f", 0.2359, 0.4683, 0.2021]], "relaxed_in": "r²SCAN", "before_relaxation": {"source": "a guess, made by putting other elements into another crystal's structure, with its cell estimated from like compounds, by learned potentials and a fit to DFT's volumes", "space_group": "C2/c", "cell": {"a": 7.179, "b": 11.268, "c": 5.124, "beta": 129.9}, "sites": [["Cm", "4e", 0, 0.1318, 0.25], ["Ta", "4e", 0, 0.599, 0.25], ["O", "8f", 0.1502, 0.2943, 0.659], ["O", "8f", 0.2367, 0.4683, 0.2011]]}}, "notes_on_the_results": {"notes": ["Through its 8 O, Cm shares edges with 4 Cm and 4 Ta, and corners with 4 Ta. Through its 6 O, Ta shares edges with 4 Cm and 2 Ta, and corners with 4 Cm.", "The formation energy is relative to antiferromagnetic distorted double hcp Cm, bcc Ta and O₂ molecules.", "Another structure of this formula, one built by analogy with a form of NdTaO₄, in space group P2/c, lies 5 meV per atom below the crystal, which counts as a tie, and has nearly the same volume.", "The relaxed crystal is itself among the listed phases, one built by analogy with a form of NdTaO₄.", "The band gap is indirect, from the zone-boundary point k = (1, 0, −0.5) to a point near k = (0.06, 0.06, 0.37). The least direct gap lies at a point near k = (0.06, 0, 0.4). Here k is in the reciprocal axes of the conventional cell."]}, "run_times": {"relaxation_and_ground_state": ["r²SCAN single point, 9 runs (spin-polarised): from 24 s (12 atoms, 54 k-points, light settings) to 36 s (24 atoms, 18 k-points, light settings) on 4 vCPUs (Intel Xeon), summing to 4.5 min.", "r²SCAN single point, 8 runs (spin-polarised): from 10 s (24 atoms, 3×3×3 k-mesh, light settings) to 37 s (12 atoms, 256 k-points) on 16 vCPUs (Intel Xeon), summing to 2.8 min.", "r²SCAN relaxation (12 atoms, 60 k-points, spin-polarised, 7 steps): 52 s on 16 vCPUs (Intel Xeon).", "r²SCAN single point with band energies, 2 runs (12 atoms, 256 k-points, spin-polarised): 29 s (bands at 25 k-points) and 73 s (bands at 130 k-points) on 16 vCPUs.", "r²SCAN single point with band energies (12 atoms, 36 k-points, bands at 13 k-points, spin-polarised): 61 s on 4 vCPUs (Intel Xeon).", "r²SCAN+SOC single point with band energies, 2 runs (12 atoms, 36 k-points): 79 s (bands at 13 k-points) and 6.9 min (with a search for the band edges over many further k-points) on 16 vCPUs (Intel Xeon).", "Together these used 4.0 vCPU-hours."]}}